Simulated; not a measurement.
{"formula": "Y3Pt8In", "space_group": "R3m", "property": "optical response and colour of a metal", "method": {"name": "r²SCAN", "program": "dft", "known_error": "In our tests on 21 metals, its reflectance near 633 nm missed the measured one by 4 percentage points in the median, but by 19 to 28 in copper, TiN and AuAl₂, and in an earlier test by 38 in VN."}, "notes": ["The spectrum is that of independent particles, without local fields or spin–orbit coupling. The free electrons' damping isn't calculated, but taken as 0.1 eV. The transitions between bands are smeared by 0.1 eV, and their lifetimes, which would smooth peaks and dips, are left out.", "A reflectance is a flat surface's at normal incidence, and the colour is that of its mirror reflection in daylight. They and ε are means over polarisations. The film is free-standing and has that mean ε, and the sunlight is AM1.5G. The sphere is far smaller than the wavelength, and a value for a range is a mean over photon energy.", "The lowest plasmon is taken as the first energy at which ε₁ rises through zero with an ε₂ under 2, or under 5 if that zero is sharp. The strongest peak of energy loss can lie far higher. Over 8 eV ε₁ often grazes zero, so the plasmon can be many eV wide, and another zero could have counted. Its energy hasn't been tested against measurement."], "values": {"unscreened_plasma_energy_of_free_electrons_eV": 3.13, "least_unscreened_plasma_energy_over_polarisations_eV": 3.02, "polarisation_of_plasmon_and_onset": "none, as they are those of the mean ε", "lowest_plasmon_eV": 12.54, "interband_onset_eV": null, "reflectance_percent": {"450 nm": 59, "550 nm": 60, "633 nm": 54, "650 nm": 54}, "permittivity_at_633_nm": {"ε1": 9.3, "ε2": 27}, "interband_ε2": {"0.5 eV": 67, "0.75 eV": 41, "1 eV": 26, "1.25 eV": 22, "1.5 eV": 24, "2 eV": 28, "3 eV": 15, "5 eV": 6.7}, "colour_CIELAB": {"L*": 81, "a*": -3, "b*": 1, "C*": 4}, "sunlight_absorbed_by_an_opaque_piece_percent": 42, "daylight_through_a_10_nm_film_percent": 15, "width_of_hyperbolic_range_eV": 0.0, "absorption_of_a_small_sphere_in_water_um2_per_um3": {"400 to 700 nm": 12, "700 to 1350 nm": 5.1}, "mean_interband_ε2_from_800_to_2500_nm": 33}, "structure": {"cell": {"a": 5.396, "c": 26.403}, "sites": [["Y", "3a", 0, 0, 0], ["Y", "3a", 0, 0, 0.1283], ["Y", "3a", 0, 0, 0.5134], ["Pt", "3a", 0, 0, 0.317], ["Pt", "3a", 0, 0, 0.8173], ["Pt", "9b", 0.1658, 0.8342, 0.4019], ["Pt", "9b", 0.1679, 0.8321, 0.8998], ["In", "3a", 0, 0, 0.6387]], "relaxed_in": "r²SCAN", "starting_structure": "a calculated one from the Alexandria database"}, "ground_state": {"method": "r²SCAN", "program": "dft", "energy_above_hull_meV_per_atom": 30, "magnetic_order": "none"}, "notes_on_the_results": {"notes": ["The free electrons' plasma energy is 3.13 eV (3.2 across c and 3.0 along c). The mean ε₁ first rises through zero at 1.11 eV, but with an ε₂ of 25 that is too damped to count as a plasmon. The lowest zero that is sharp, or has little loss, is the plasmon at 12.54 eV.", "Up to 8 eV, the mean ε₂ of the transitions between bands has local peaks of 30 at 2.2 eV and 6.5 at 7.2 eV. It is already over 1 at 0.3 eV, the lowest energy that is looked at, so no onset is given. A clear window, in which it stays under 1 just above the plasmon, is looked for only where the plasmon lies under 5 eV.", "The absorption of a small sphere of it in water has no strong, clear peak between 0.5 and 5 eV, but rises to 71 μm² per μm³ by 5 eV. The sphere's plasmon needs ε₁ near −3.5 and a small ε₂.", "From 2.17 eV to 2.24 eV, ε₁ is negative for one polarisation and positive for another. But to count as hyperbolic it has to be larger in size than ε₂ in both, and no such range is 0.05 eV wide. Within that stretch it comes nearest at 2.22 eV, where ε is 1.2 + 32i across c and −0.66 + 26i along c."]}, "run_times": {"this_property": ["r²SCAN single point with independent-particle optics (12 atoms, 256 k-points, 216 bands, k·p interpolation between the k-points): 2.3 min on 4 vCPUs (AMD EPYC)."]}}